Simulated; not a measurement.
{"formula": "KNaMnCl4", "space_group": "P2_1/m", "property": "band gap", "method": {"name": "HSE06, without phonons or spin–orbit coupling", "program": "dft"}, "notes": ["Excitations within a partly filled d shell can absorb light far below this gap.", "Coordinates of k are in the reciprocal axes of the conventional cell.", "The remaining notes are on the crystal's structure and ground state.", "r²SCAN+U+rVV10 can choose the wrong magnetic order, or give one to a crystal that really has none."], "structure": {"cell": {"a": 6.812, "b": 6.913, "c": 8.262, "beta": 106.63}, "sites": [["K", "2e", 0.2343, 0.25, 0.0508], ["Na", "2e", 0.2143, 0.25, 0.5561], ["Mn", "2e", 0.7544, 0.25, 0.671], ["Cl", "2e", 0.5269, 0.25, 0.4], ["Cl", "2e", 0.5631, 0.25, 0.8655], ["Cl", "4f", -0.0001, 0.4966, 0.2745]], "relaxed_in": "r²SCAN+U+rVV10 (U = 1.7 eV on Mn)", "starting_structure": "a calculated one from the Alexandria database"}, "values": {"band_gap_eV": 5.3, "gap_type": "indirect, but nearly direct", "valence_top_at": "zone-boundary point k = (0.5, 0, 0)", "conduction_bottom_at": "Γ", "least_direct_gap_eV": 5.31, "least_direct_gap_at": "Γ", "sizes_of_the_largest_moments_within_atomic_spheres_μB": {"Mn": 4.3}}, "ground_state": {"method": "r²SCAN+U+rVV10", "program": "dft", "energy_above_hull_meV_per_atom": 79, "band_gap_eV": 4.56, "magnetic_order": "antiferromagnetic"}, "notes_on_the_results": {"on_the_method": {"known_error": "We have no test on such salts of divalent manganese, and in our tests on ten ionic halides without moments, to which it gave 4 to 6 eV, HSE06 was 1.1 to 2.6 eV narrower than the measured band gap."}}, "run_times": {"this_property": ["HSE06 single point with band energies (14 atoms, 18 k-points, bands at 7 k-points, spin-polarised): 68 s on 16 vCPUs (Intel Xeon)."]}}